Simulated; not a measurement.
{"molecule": "Fe(CO)3(N2)", "what": "The cross section and rate for the ionisation of tricarbonyl(dinitrogen)iron by electrons, with its polarisability, in the gas", "formula": "C3FeN2O3", "ligands": {"CO": "carbonyl", "N2": "dinitrogen"}, "about": "Each species is calculated as one molecule in vacuum, in its lowest form found. Molecules are chosen to fill series, and some have never been made.", "series": ["The ions of M(CO)3(N2), in the gas", "The ions of Fe(CO)3L (L neutral), in the gas"], "method": {"structure": "The lowest form found of the neutral, a triplet, from starts that the learned potential OrbMol-v2 proposed. It was relaxed in ωB97X-D3(BJ), in PySCF.", "cross_section": "The binary-encounter-Bethe (BEB) model of Kim and Rudd (Phys. Rev. A 50, 3954), a formula with no fitted constant, on the binding and kinetic energies of Hartree–Fock orbitals from PySCF 2.15.1. Those are in def2-TZVP. The level with the largest share (56%) of the orbital that ωB97X-D3(BJ)'s ion lacks is moved to ωB97M-V's vertical ionisation energy, as is any that lies above that, and the others keep Hartree–Fock's energies, which are often too deep. The rates depend strongly on those levels, so they're rougher than the peak. It's the total over all the ions that a collision gives, but leaves out excitation followed by autoionisation. Orbitals of like energies are listed together. Atoms beyond Ne have that basis uncontracted, and SBKJC core potentials, after Huo and Kim (Chem. Phys. Lett. 319, 576). Ionisation from those cores is left out.", "on_G₀W₀'s_levels": "The same sum, on ωB97X-D3(BJ)'s orbitals in that basis, with their binding energies from PySCF's G₀W₀ (density-fitted, by analytic continuation), and with no level moved. Each estimates a band of the photoelectron spectrum, without spin–orbit coupling, though beyond about 20 eV a real band often breaks up into satellites. Levels that DFT puts deeper than 40 eV only keep DFT's energies, and are marked so. A level's make-up is Löwdin's, in the free atoms' orbitals. Each spin has levels of its own, which only roughly stand for the ion's multiplets.", "dipole_and_polarisability": "ωB97M-V without its VV10 term, in PySCF, with all electrons in x2c-TZVPPall and diffuse functions. The polarisability is the electronic part alone, from the dipole in small static fields."}, "checks_against_measurements": ["On 1 measured peak cross section of a transition metal's compound, BEB on Hartree–Fock's levels is off by 0.30 Å² (2.0%), but that is too few to judge. BEB on G₀W₀'s levels is off by 9.7%.", "The rates, and the cross sections away from the peak, aren't checked.", "On 23 measured first photoelectron bands of transition metals' compounds (mostly closed shells), G₀W₀ is off by a mean of 0.25 eV (2.6%) and at most 0.7 eV, which passes the limit of 5% that was set beforehand. Their deeper levels aren't checked.", "On 16 measured polarisabilities (of hydrides, halides, three metallocenes and OsO4), ωB97M-V is off by a mean of 0.31 Å³ (3.6%), which passes the limit of 6% that was set beforehand, as do its trends. It had no case like this one, so this counts as unchecked."], "doubts": ["Some of these results are doubtful; see the notes after them."], "vertical_ionisation_energy_eV": {"ωB97M-V": 7.51, "PBE0-D3(BJ)": 7.78, "r²SCAN-D4": 8.32, "B2GP-PLYP-D3(BJ)": 7.59, "CCSD(T)": 7.8}, "Hartree–Fock_orbitals_[binding_eV,kinetic_eV,electrons]": [[6.8, 45.6, 1, "moved to the ionisation energy"], [7.0, 65.5, 1, "moved to the ionisation energy"], [10.4, 139.6, 1], [12.5, 105.9, 1], [12.8, 106.6, 1], [15.2, 91.2, 1], [15.2, 132.5, 1], [15.6, 88.7, 1], [16.1, 54.6, 3], [16.1, 77.0, 1], [16.4, 54.1, 1], [16.7, 53.6, 1], [17.0, 95.9, 1], [17.1, 82.3, 1], [17.2, 53.9, 2], [17.7, 54.3, 3], [17.8, 149.5, 1], [18.3, 88.5, 1], [18.5, 52.2, 1], [18.7, 83.7, 1], [19.0, 44.9, 2], [19.0, 63.1, 1], [19.4, 79.6, 1], [19.4, 110.4, 1], [19.9, 57.0, 1], [20.3, 68.6, 1], [20.9, 79.1, 1], [21.4, 82.5, 1], [21.5, 67.7, 3], [22.3, 60.2, 1], [24.5, 62.3, 2], [40.1, 77.2, 4], [40.7, 78.3, 2], [42.3, 69.8, 2], [68.8, 102.0, 3], [80.3, 105.3, 3], [110.1, 55.7, 1], [119.8, 56.8, 1], [308.5, 436.1, 6], [429.0, 602.1, 4], [561.2, 794.4, 6]], "BEB_cross_section_Å²": {"8 eV": 0.0866, "10 eV": 0.458, "12 eV": 0.826, "15 eV": 1.37, "20 eV": 2.88, "30 eV": 6.76, "50 eV": 10.8, "70 eV": 12.4, "100 eV": 13.0, "200 eV": 11.6, "500 eV": 7.48, "1000 eV": 4.74}, "its_peak": {"eV": 102, "Å²": 13.0}, "BEB_rate_coefficient_for_Maxwellian_electrons_m³_per_s": {"kT = 2 eV": {"with_the_methods'_highest_and_lowest_ionisation_energies": [2.9e-16]}, "kT = 3 eV": {"with_the_methods'_highest_and_lowest_ionisation_energies": [1.8e-15]}, "kT = 5 eV": {"with_the_methods'_highest_and_lowest_ionisation_energies": [1.1e-14]}, "kT = 10 eV": {"with_the_methods'_highest_and_lowest_ionisation_energies": [6.4e-14]}}, "on_G₀W₀'s_levels": {"G₀W₀_levels_[binding_eV,kinetic_eV,electrons,make-up]": [[7.5, 122.0, 1, "64% Fe 3d"], [7.7, 140.3, 2, "78% Fe 3d"], [8.0, 131.7, 2, "56% Fe 3d"], [8.6, 147.7, 1, "74% Fe 3d"], [8.9, 158.5, 2, "84% Fe 3d"], [14.3, 59.6, 2, "36% C 2s, 25% C 2p"], [14.5, 79.5, 1, "28% Fe 3d, 24% O 2p"], [14.6, 76.3, 1, "26% O 2p, 24% Fe 3d"], [15.6, 55.0, 10, "63% O 2p, 29% C 2p"], [15.9, 53.3, 4, "50% O 2p, 30% C 2p"], [16.8, 56.7, 2, "48% N 2p, 25% N 2s"], [17.4, 47.3, 4, "95% N 2p"], [18.6, 71.7, 4, "55% O 2p, 20% O 2s"], [19.0, 62.7, 2, "36% O 2p, 26% C 2s"], [20.5, 60.5, 2, "44% N 2s, 42% N 2p"], [34.6, 78.8, 6, "58% O 2s"], [35.6, 71.0, 2, "68% N 2s, 29% N 2p"], [61.6, 102.7, 3, "99% Fe 3p", "DFT's"], [64.2, 103.8, 3, "99% Fe 3p", "DFT's"], [97.0, 55.8, 1, "96% Fe 3s", "DFT's"], [99.4, 56.2, 1, "96% Fe 3s", "DFT's"], [282.7, 435.4, 6, "99% C 1s", "DFT's"], [396.2, 601.3, 4, "100% N 1s", "DFT's"], [525.0, 793.7, 6, "100% O 1s", "DFT's"]], "BEB_cross_section_Å²": {"8 eV": 0.0464, "10 eV": 0.552, "12 eV": 1.11, "15 eV": 1.87, "20 eV": 4.44, "30 eV": 9.3, "50 eV": 14.1, "70 eV": 15.8, "100 eV": 16.4, "200 eV": 14.4, "500 eV": 9.28, "1000 eV": 5.85}, "its_peak": {"eV": 98, "Å²": 16.4}, "BEB_rate_coefficient_for_Maxwellian_electrons_m³_per_s": {"kT = 2 eV": 5.9e-16, "kT = 3 eV": 3.4e-15, "kT = 5 eV": 1.9e-14, "kT = 10 eV": 9.6e-14}, "agreement": "Its first level, at 7.49 eV, is within 1% of ωB97M-V's vertical ionisation energy. Its peak is 26% above that on Hartree–Fock's levels, and its rate at kT = 3 eV is 35% above theirs."}, "in_ωB97M-V": {"dipole_moment_D": 2.71, "mean_polarisability_Å³": 14.5}, "atoms_in_ωB97X-D3(BJ)_Å": "Fe 0.000 0.000 0.000; C -0.248 -1.625 -0.832; O -0.442 -2.606 -1.380; C -1.781 0.450 0.143; O -2.890 0.710 0.176; C 0.425 1.010 -1.481; O 0.641 1.613 -2.423; N 0.775 -0.281 1.813; N 1.204 -0.433 2.808", "notes_on_the_results": {"doubts": ["Hartree–Fock's electronic state is only partly like DFT's, so the sum on its levels is rougher than usual.", "In the reference determinant of CCSD(T), Fe(CO)3(N2) is a mixture of spins (⟨S²⟩ is 2.36, against 2.00 for a pure triplet), which makes CCSD(T) and B2GP-PLYP-D3(BJ) less sure."]}, "run_times": ["ωB97X-D3(BJ) relaxations of a neutral species, with its vibrations, and its single points in four functionals and with spin–orbit coupling, and its ions at that structure, its Hartree–Fock orbitals and its dipole in small fields, in PySCF (9 atoms): 1,890 s on 8 vCPUs (AMD EPYC).", "ωB97X-D3(BJ) single points of a neutral and its cation, with the neutral's Hartree–Fock orbitals and G0W0 levels, in PySCF (9 atoms): 302 s on 8 vCPUs (AMD EPYC)."]}